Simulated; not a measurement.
{"formula": "Y5Ni2Te2", "space_group": "Cmcm", "property": "plasma frequency and Fermi velocity", "method": {"name": "r²SCAN+rVV10", "program": "The DFT code and BoltzTraP2 26.3.1", "known_error": "In our tests on 28 metals, its plasma frequencies missed the measured ones by 13% in the median and were mostly too high, most of all in the magnets Fe and FeSn, at 1.7 and 2.6 times the measured."}, "notes": ["BoltzTraP2 interpolated the bands from 1668 irreducible k-points. The sums over the Fermi surface are at 300 K, without spin–orbit coupling. The plasma frequency is Drude's, unscreened. All electrons are taken to have one mean free path λ, which isn't calculated. Correlations that make electrons heavier are left out."], "structure": {"cell": {"a": 3.982, "b": 14.984, "c": 14.894}, "sites": [["Y", "4c", 0, 0.1052, 0.25], ["Y", "8f", 0, 0.2412, 0.6279], ["Y", "8f", 0, 0.4602, 0.1234], ["Ni", "4c", 0, 0.3173, 0.25], ["Ni", "4c", 0, 0.9116, 0.25], ["Te", "8f", 0, 0.1157, 0.0402]], "relaxed_in": "r²SCAN+rVV10", "starting_structure": "a calculated one from the Materials Project"}, "values": {"plasma_frequency_eV": 1.68, "rms_fermi_velocity_1e5_m_per_s": 1.9, "resistivity_times_mean_free_path_1e-16_ohm_m2": 35.9, "lowest_plasma_frequency_eV": 1.35, "highest_plasma_frequency_eV": 2.11, "resistivity_times_mean_free_path_along_best_axis_1e-16_ohm_m2": 23.8, "resistivity_times_mean_free_path_along_worst_axis_1e-16_ohm_m2": 55.8}, "ground_state": {"method": "r²SCAN+rVV10", "program": "dft", "energy_above_hull_meV_per_atom": 0, "magnetic_order": "none"}, "notes_on_the_results": {"notes": ["The plasma frequency is 2.11 eV along a, 1.50 along c and 1.35 along b, with a root mean square of 1.68. On their own k-mesh, these sums have 0.74 states per eV and atom at the Fermi level.", "The resistivity times λ is 23.8 × 10⁻¹⁶ Ω m² along a, 42.1 along c and 55.8 along b, with a harmonic mean of 35.9."]}, "run_times": {"this_property": ["r²SCAN+rVV10 single point with band energies, 10 runs (18 atoms, 96 k-points): from 16 s (bands at 50 k-points) to 83 s (bands at 320 k-points) on 16 vCPUs (AMD EPYC), summing to 9.3 min.", "BoltzTraP2, band interpolation and Boltzmann transport, 5 runs (18 atoms, 12 bands): from 2 s (50 irreducible k-points) to 23 s (1,668 irreducible k-points) on 4 vCPUs (AMD EPYC), summing to 35 s.", "Together these used 2.5 vCPU-hours."]}}